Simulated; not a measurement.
{"formula": "Ga(NH3)F3", "space_group": "Aem2", "property": "effective masses", "method": {"name": "r²SCAN+rVV10 without spin–orbit coupling or phonons, as the bare bands' conductivity masses, averaged over each edge's carriers at 300 K", "program": "The DFT code and BoltzTraP2 26.3.1", "known_error": "We have no test on bands as narrow as its holes', whose masses depend strongly on the functional, and whose real carriers often hop as small polarons, while in our tests the electrons' masses of 12 semiconductors were 8% off HSE06's."}, "notes": ["The layers lie in the ab plane.", "A carrier's mass is the harmonic mean over directions.", "The distance to the next band is the least at one k-point, among the states within 0.1 eV of the edge.", "Coordinates of k are in the reciprocal axes of the conventional cell.", "The remaining notes are on the crystal's structure and ground state.", "The gap in r²SCAN+rVV10 is typically 20 to 30% too narrow, by our tests."], "values": {"electron_mass_mₑ": 0.53, "electron_masses_by_direction_mₑ": {"along b": 0.52, "along a": 0.54, "along c": 0.54}, "electron_mass_within_layers_mₑ": 0.53, "electron_density_of_states_mass_mₑ": 0.53, "effective_density_of_conduction_states_at_300_K_per_cm3": 9.6e+18, "conduction_bottom_at": "Γ", "distance_to_the_next_conduction_band_eV": 3.63, "hole_mass_mₑ": 7.5, "hole_masses_by_direction_mₑ": {"along b": 6.1, "along a": 7.6, "along c": 9.4}, "hole_mass_within_layers_mₑ": 6.8, "hole_density_of_states_mass_mₑ": 13, "effective_density_of_valence_states_at_300_K_per_cm3": 1.2e+21, "valence_top_at": "near k = (0.5, 0.52, 0)", "distance_to_the_next_valence_band_eV": 0.0}, "structure": {"cell": {"a": 5.416, "b": 5.428, "c": 9.566}, "sites": [["Ga", "4c", 0.2514, 0.25, 0], ["N", "4c", 0.2022, 0.25, 0.2038], ["H", "4c", 0.0198, 0.25, 0.2319], ["H", "8d", 0.2813, 0.0981, 0.2481], ["F", "4a", 0, 0, 0.4765], ["F", "4b", 0.5, 0, 0.0175], ["F", "4c", 0.2951, 0.25, 0.8087]], "relaxed_in": "r²SCAN+rVV10", "starting_structure": "a measured one from the Crystallography Open Database"}, "ground_state": {"method": "r²SCAN+rVV10", "program": "dft", "energy_above_hull_meV_per_atom": 0, "magnetic_order": "none"}, "run_times": {"this_property": ["r²SCAN+rVV10 single point with band energies, 5 runs (16 atoms, 72 k-points): from 6 s (bands at 84 k-points) to 20 s (bands at 320 k-points) on 16 vCPUs (AMD EPYC), summing to 69 s.", "r²SCAN+rVV10 single point with band energies (16 atoms, 72 k-points, bands at 1 k-point): 10 s on 4 vCPUs (AMD EPYC).", "BoltzTraP2, band interpolation and Boltzmann transport (16 atoms, 5 bands, 511 irreducible k-points): 7 s on 4 vCPUs (Intel Xeon).", "Together these used 20 vCPU-minutes."]}}